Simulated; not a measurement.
{"formula": "Cs2AgBiCl6", "space_group": "Fm-3m", "property": "an insulator's band gap by Slater's half-occupation idea, a semilocal stand-in for GW", "method": {"name": "the DFT-1/2 method, starting from the crystal as relaxed in r²SCAN+rVV10", "program": "VASP 6.6.1; Quantum ESPRESSO 7.5 for the free atoms' tabulated potentials", "run_in": "PBEsol-1/2", "in_general": "Ferreira, Marques and Teles's method (2008) adds to PBEsol the change in an atom's potential on losing half an electron, cut off to give the widest gap. It is self-consistent, without spin–orbit coupling. Against Tran and Blaha's measured gaps (2017), ours average 0.3 eV too wide for 32 semiconductors (at worst 1.0), and too narrow for five wide-gap oxides (0.5), seven wide-gap halides (1.0), and copper(I) oxide and halides (0.9). Quantum ESPRESSO's atomic code gives that change in the potential, and VASP the levels. Our own scripts trim the change, add it to the PAW data, choose the shells and radii, and find the band edges.", "caveats": ["Its base functional and its rule for d shells were kept here partly because the alternatives overshot measured gaps further, and this crystal may have been among those compared."]}, "caution": "Some of these results are doubtful; see the notes after them.", "structure": {"cell": {"a": 10.719}, "sites": [["Cs", "8c", 0.25, 0.25, 0.25], ["Ag", "4a", 0, 0, 0], ["Bi", "4b", 0.5, 0.5, 0.5], ["Cl", "24e", 0.2486, 0, 0]], "relaxed_in": "r²SCAN+rVV10", "starting_structure": "a measured one from the Crystallography Open Database"}, "values": {"band_gap_in_PBEsol-1/2_in_eV": 3.17, "excess_of_the_least_direct_gap_over_the_band_gap_in_PBEsol-1/2_in_eV": 0.84}, "notes_on_the_results": {"notes": ["Band gap in PBEsol-1/2, by VASP, on the structure that r²SCAN+rVV10 gave: 3.17 eV, indirect, from X to L. The least direct gap is 4.01 eV, at a point near k = (0.78, 0.44, 0.22). Here k is in the reciprocal axes of the conventional cell.", "In plain PBEsol, the valence top's projection on the atoms' orbitals is 49% Cl p, 38% Ag d and 12% Bi s. Half an electron was taken from each of Cl 3p and Ag 4d.", "The radii were scanned on a coarser k-mesh, where plain PBEsol gives a gap of 1.59 eV. With Cl 3p's potential cut off at 1.37, 1.60 and 1.88 Å, the gap is 3.05, 3.16 and 3.04 eV, against 2.06 without it, so 1.60 Å was taken. With Ag 4d's potential cut off at 1.07, 1.25 and 1.47 Å, the gap is 3.08, 3.16 and 3.08 eV, against 2.23 without it, so 1.25 Å was taken.", "With the correction, Bi 6s holds 13% of the top on that mesh, short of the quarter from which a shell is corrected. Correcting it too would give 3.29 eV there, in place of 3.16. That threshold is only a convention, and a like crystal may fall on its other side.", "With the correction, the projection is 50% Cl p, 37% Ag d and 13% Bi s at the valence top, and 60% Bi p, 14% Ag s and 11% Cl s at the conduction bottom. Spin–orbit coupling, which is left out, would lower a bottom of Bi p and narrow the gap.", "Band gap in r²SCAN+rVV10 itself, by our DFT code in the ground state: 2.13 eV, indirect, from X to L."]}, "run_times": {"this_calculation": ["VASP, PBEsol-1/2 ground state and band-edge search, with the coarser runs that choose the correction (10 atoms, 3×3×3 k-mesh): 5.6 min on 16 vCPUs (AMD EPYC)."]}}